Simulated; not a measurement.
{"formula": "Ni15Al4Sb", "space_group": "P4/mmm", "property": "Bader charges", "method": {"name": "r²SCAN, with Bader's analysis of the density", "program": "our DFT code", "known_error": "In our tests on over 100 crystals, our DFT code's and VASP's mean charges of an element differed by 0.01 e in the median, and by about 0.3 e at most, in perchlorates, where our DFT code's match a calculation with all the electrons."}, "notes": ["Sites are numbered by element in the order of the structure's list, and are given only where an element's atoms differ by 0.05 e or more.", "A Bader charge is not an oxidation state: in a salt it's usually smaller, and in an alloy it also counts how the atoms share the space.", "Our own script averages the atoms' charges, and gives any maximum of the density on a bond between two like atoms of a non-metal or metalloid to those atoms.", "Electrons between the atoms, as in an electride, count as an atom's unless the density has a maximum there.", "The values leave out spin–orbit coupling."], "caution": "The crystal's structure or ground state is in some doubt; see the notes after the results.", "values": {"mean_charges_e": {"Ni": -0.57, "Al": 2.03, "Sb": 0.37}, "charges_of_unlike_sites_e": {"Ni1": -0.18, "Ni2": -0.71, "Ni3": -0.59, "Ni4": -0.62, "Ni5": -0.4, "Ni6": -0.71}, "mean_basin_volumes_Å3": {"Ni": 12.7, "Al": 5.1, "Sb": 15.5}}, "structure": {"cell": {"a": 3.569, "c": 17.719}, "sites": [["Ni", "1a", 0, 0, 0], ["Ni", "2e", 0, 0.5, 0.5], ["Ni", "2g", 0, 0, 0.205], ["Ni", "2g", 0, 0, 0.4018], ["Ni", "4i", 0, 0.5, 0.1076], ["Ni", "4i", 0, 0.5, 0.304], ["Al", "2h", 0.5, 0.5, 0.2068], ["Al", "2h", 0.5, 0.5, 0.4021], ["Sb", "1c", 0.5, 0.5, 0]], "relaxed_in": "r²SCAN", "starting_structure": "a calculated one from the Materials Project"}, "ground_state": {"method": "r²SCAN", "program": "our DFT code", "energy_above_hull_meV_per_atom": 7, "magnetic_order": "antiferromagnetic", "kind_of_order_is_decided_in_this_method": false}, "notes_on_the_results": {"notes": ["The remaining notes are on the crystal's structure and ground state.", "The magnetic order is undecided, since the lowest states are too close to rank with confidence. DFT often gives a metal weak moments that the real one lacks, so this one's may not be real."]}, "run_times": {"this_property": ["Our DFT code, r²SCAN single point with Bader charges (40 atoms, 484 k-points, spin-polarised): 4.6 min on 16 vCPUs (AMD EPYC)."]}}